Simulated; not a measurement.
{"formula": "Na3GaAs2", "space_group": "Ibam", "property": "refractive index and optical absorption", "method": {"name": "r²SCAN+rVV10 by independent particles, moved to HSE06's gap, without excitons, local fields, phonons or spin–orbit coupling", "program": "dft", "known_error": "In our tests on 54 crystals with direct gaps over 1.2 eV, it missed the refractive index measured below the gap by 3% on average, while Abbe numbers were about a quarter too high, and absorption near the edge was often only half the measured."}, "notes": ["The onsets share the error of HSE06's gap. In our tests on 150 semiconductors to which it gave 1 to 4 eV, HSE06 missed the measured gap by 0.3 eV on average, and was up to about 1 eV too narrow in ionic ones.", "The remaining notes are on the crystal's structure and ground state.", "The gap in r²SCAN+rVV10 is typically 20 to 30% too narrow, by our tests."], "caution": "Some of these results are doubtful; see the notes after them.", "values": {"refractive_index_at_long_wavelengths": 2.86, "electronic_permittivity": 8.2, "refractive_index_at_589_nm": 3.5, "refractive_index_at_589_nm_by_polarisation": {"along a": 3.46, "along b": 3.47, "along c": 3.59}, "birefringence_at_long_wavelengths": 0.197, "birefringence_at_589_nm": 0.123, "abbe_number": null, "onset_of_direct_absorption_at_1_per_μm_eV": 1.55, "onset_above_band_gap_eV": 0.08, "onset_of_direct_absorption_at_10_per_μm_eV": 2.0, "direct_absorption_at_589_nm_per_μm": 17, "efficiency_of_an_ideal_solar_cell_0.5_μm_thick_by_direct_absorption_percent": 29.4}, "structure": {"cell": {"a": 6.673, "b": 13.522, "c": 6.302}, "sites": [["Na", "4a", 0, 0, 0.25], ["Na", "8j", 0.2069, 0.3168, 0], ["Ga", "4b", 0.5, 0, 0.25], ["As", "8j", 0.2045, 0.6056, 0]], "relaxed_in": "r²SCAN+rVV10", "starting_structure": "a calculated one, made by putting other elements into a structure from the Materials Project or the Crystallography Open Database and relaxing it with the learned potential PET-OMat"}, "ground_state": {"method": "r²SCAN+rVV10", "program": "dft", "energy_above_hull_meV_per_atom": 3, "magnetic_order": "none"}, "notes_on_the_results": {"notes": ["Every transition is moved up by 0.17 eV, which makes the least direct gap 1.47 eV, as in HSE06. That is also its band gap.", "The transition across r²SCAN+rVV10's least direct gap, at Γ, is allowed: its Kane energy 2|p|²/m is 6.51 eV, as a mean over polarisations (9.4 along a, 0.00 along b and 10 along c). That is summed over the 2 transitions within about 0.03 eV of the lowest.", "Some polarisation reaches 1 per μm at 1.50 eV, and at 1.66 eV all of them do, a spread of 0.15 eV. By axis, it is first reached at 1.50 eV along a, 1.66 eV along b and 1.53 eV along c.", "Up to 8 eV, the mean ε₂, smoothed by 0.1 eV, has peaks of 9.9 at 3.0 eV and 11 at 4.1 eV.", "Light of 589 nm lies above the direct gap, so the index there is the real part of a complex one, which we haven't tested and which can change fast with the wavelength. The mean index doesn't rise from 656 nm to 486, where it is 3.55 and 3.32, so it has no Abbe number.", "Sunlight (AM1.5G) offers 30.1 mA/cm² above the band gap of 1.47 eV, of which a film 500 nm thick on a mirror, with no reflection at its front, absorbs 27.3. With only the radiative loss of a perfect absorber with that gap, a film's efficiency would be 29.4%.", "Spin–orbit coupling, which is left out, narrows the band gap by 0.07 eV, and may move the onsets by as much."]}, "run_times": {"this_property": ["HSE06 single point with band energies (12 atoms, 48 k-points, bands at 6 k-points): 42 s on 16 vCPUs (Intel Xeon).", "r²SCAN+rVV10 single point with independent-particle optics (12 atoms, 72 k-points, 36-point k-mesh for the optics, 123 bands, k·p interpolation between the k-points): 1.7 min on 4 vCPUs (Intel Xeon).", "r²SCAN+rVV10 single point with independent-particle optics (12 atoms, 72 k-points, 1 k-point for the optics, 19 empty bands): 55 s on 4 vCPUs (Intel Xeon).", "Together these used 22 vCPU-minutes."]}}